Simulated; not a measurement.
{"formula": "PdNF", "space_group": "P-1", "property": "plasma frequency and Fermi velocity", "method": {"name": "r²SCAN+rVV10", "program": "The DFT code and BoltzTraP2 26.3.1", "known_error": "In our tests on 28 metals, its plasma frequencies missed the measured ones by 13% in the median and were mostly too high, most of all in the magnets Fe and FeSn, at 1.7 and 2.6 times the measured."}, "notes": ["BoltzTraP2 interpolated the bands from 4052 irreducible k-points. The sums over the Fermi surface are at 300 K, without spin–orbit coupling. The plasma frequency is Drude's, unscreened. All electrons are taken to have one mean free path λ, which isn't calculated. Correlations that make electrons heavier are left out."], "caution": "Some of these results are doubtful; see the notes after them.", "structure": {"cell": {"a": 3.085, "b": 5.086, "c": 5.495, "alpha": 83.25, "beta": 75.62, "gamma": 78.21}, "sites": [["Pd", "2i", 0.2125, 0.2888, 0.099], ["N", "2i", 0.0389, 0.4538, 0.4086], ["F", "2i", 0.419, 0.1053, 0.7792]], "relaxed_in": "r²SCAN+rVV10", "starting_structure": "a calculated one from the Alexandria database"}, "values": {"plasma_frequency_eV": 1.46, "rms_fermi_velocity_1e5_m_per_s": 1.9, "resistivity_times_mean_free_path_1e-16_ohm_m2": 51.4, "lowest_plasma_frequency_eV": 0.86, "highest_plasma_frequency_eV": 2.02, "resistivity_times_mean_free_path_along_best_axis_1e-16_ohm_m2": 31.3, "resistivity_times_mean_free_path_along_worst_axis_1e-16_ohm_m2": 128}, "ground_state": {"method": "r²SCAN+rVV10", "program": "dft", "energy_above_hull_meV_per_atom": 111, "magnetic_order": "none"}, "notes_on_the_results": {"notes": ["The plasma frequency is 2.02 eV at 15° from a, 1.25 at 13° from b and 0.86 at 17° from the normal to the ab plane, with a root mean square of 1.46. On their own k-mesh, these sums have 0.31 states per eV and atom at the Fermi level.", "The resistivity times λ is 31.3 × 10⁻¹⁶ Ω m² at 25° from the normal to the bc plane, 54.0 at 16° from b and 128 at 15° from the normal to the ab plane, with a harmonic mean of 51.4.", "In this method it has few carriers, whose number rests on a slight overlap of the bands, so these figures are only rough."]}, "run_times": {"this_property": ["r²SCAN+rVV10 single point with band energies, 6 runs (6 atoms, 624 k-points): from 9 s (bands at 320 k-points) to 17 s (bands at 1,387 k-points) on 16 vCPUs (AMD EPYC), summing to 74 s.", "BoltzTraP2, band interpolation and Boltzmann transport, 2 runs (6 atoms, 2 bands): 3 s (484 irreducible k-points) and 8 s (1,387 irreducible k-points) on 4 vCPUs (AMD EPYC).", "BoltzTraP2, band interpolation and Boltzmann transport (6 atoms, 2 bands, 4,052 irreducible k-points): 21 s on 32 vCPUs (AMD EPYC).", "Together these used 32 vCPU-minutes."]}}